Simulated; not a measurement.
{"formula": "CoAl2Cl8", "space_group": "C2/c", "property": "lattice thermal conductivity", "of": {"temperature_K": 300}, "method": {"name": "the phonons' Boltzmann equation with three-phonon, four-phonon and isotope scattering but none by spins, and wave-like tunnelling between branches, on forces from r²SCAN+U+rVV10", "program": "The DFT code, phono3py 4.13 and FourPhonon 1.3, with our own scripts for the force constants", "known_error": "Our test against measurement left out runs that failed such a check."}, "notes": ["The crystal is taken as perfectly ordered, and any mixing of its elements on one kind of site, as in a solid solution, would usually lower the conductivity, and greatly if their masses differ widely.", "The forces are those of the antiferromagnetic state that was calculated, at 0 K. Heat that the spins carry is left out, and so is their scattering of phonons. That scattering would lower the lattice's part, above all where the spins are disordered. In our test at 300 K, MnF₂, MnO and MnTe, and NiO and Fe₂O₃ with a U, came out at 0.7 to 1.4 times their measured conductivities, but Cr₂O₃ at 3.4 times.", "An element's sites are numbered in the order in which the structure lists them.", "Wavevectors q are in the reciprocal axes of the conventional cell.", "The remaining notes are on the crystal's structure and ground state.", "In our tests on five chlorides and bromides, the gap in r²SCAN with a U was up to 1.5 eV too narrow.", "r²SCAN+U+rVV10 can choose the wrong magnetic order, or give one to a crystal that really has none."], "caution": "Some of these results are doubtful; see the notes after them.", "structure": {"cell": {"a": 16.837, "b": 7.454, "c": 11.563, "beta": 131.39}, "sites": [["Co", "4e", 0, -0.0076, 0.25], ["Al", "8f", 0.089, 0.2528, 0.5347], ["Cl", "8f", 0.0698, 0.2318, 0.1895], ["Cl", "8f", 0.0863, 0.2475, 0.7197], ["Cl", "8f", 0.1556, 0.0084, 0.5254], ["Cl", "8f", 0.1667, 0.4863, 0.5554]], "relaxed_in": "r²SCAN+U+rVV10 (U = 2.3 eV on Co)", "starting_structure": "a calculated one from the Materials Project"}, "values": {"conductivity_W_per_m_K": null}, "ground_state": {"method": "r²SCAN+U+rVV10", "program": "dft", "energy_above_hull_meV_per_atom": 28, "magnetic_order": "antiferromagnetic", "kind_of_order_is_decided_in_this_method": false}, "notes_on_the_results": {"notes": ["Those differ slightly, which adds to the error of any difference between the runs, and can by itself fail a check.", "The conductivity isn't settled, since much of the heat would pass by tunnelling between modes, which this method overestimates in a crystal of weakly bound layers, chains or molecules.", "The solution itself came to 0.76 W/(m K), as a mean over directions. That and the figures below may be far off, and count as no values. The force constants were fitted to the forces in 70 randomly displaced supercells, with Born charges found by perturbation theory with PBEsol+U, on the crystal as relaxed in that, with a U of 3.32 eV on Co.", "By direction, the solution came to 0.84 W/(m K) along a, 0.50 along b and 1.45 along c, and its principal values are 0.34, 0.50 and 1.45. The lowest lies 1° from the normal to b and c. The lowest isn't settled, since much of it is tunnelling between modes, which this method overestimates across weakly bound layers or chains. The middle principal value, 0.50, may be too high, since 24% of it is tunnelling between modes, which this method overestimates across weakly bound chains or molecules.", "The heat capacity is 1.49 MJ/(m³ K). In displacements as large as classical thermal motion's, the cubic forces are 20% of the harmonic ones. The strongest bonds set that figure, which says little of a loosely held atom. Over all the modes, most of which carry little heat, the phonons' widths are on average 3.6% of their frequencies. Four-phonon collisions make 17% of the scattering of those that carry the heat.", "Half of the heat is carried by phonons below 32 cm⁻¹, and nine tenths below 153, in a spectrum that reaches 574 and whose widest gap runs from 350 to 437. Half is carried by free paths of over 8.6 nm, in modes that hold 1.2% of the heat capacity. Half is carried by phonons that are faster than 1.9 km/s, and half by those that live longer than 4.4 ps. These medians follow whichever modes still carry the heat, so more scattering can raise them.", "By frequency, in steps of 50 cm⁻¹ from zero, the shares of the heat are 71, 15, 4, 2, 1, 0, 0, 0, 0 and 5%, with 2% above 500. By branch, counted from the lowest at each wavevector, the first 6 carry 19, 21, 26, 3, 10 and 1%, and the other 60 together 20%.", "These are the 8 modes with the largest shares of the heat on this mesh of 270 wavevectors, each with its number of equivalent wavevectors, its frequency, speed and lifetime, and their joint share: branch 3 at q = (1/3, 0, −1/5), ×2, 28 cm⁻¹, 4.1 km/s, 11 ps, 3.3%; branch 3 at q = (0, 1/9, 1/5), ×4, 29 cm⁻¹, 3.5 km/s, 7.5 ps, 3.0%; branch 3 at q = (1/3, 1/9, −1/5), ×4, 31 cm⁻¹, 3.8 km/s, 7.0 ps, 2.9%; branch 3 at q = (0, 0, 1/5), ×2, 27 cm⁻¹, 3.8 km/s, 9.7 ps, 2.8%; branch 2 at q = (0, 1/9, 0), ×2, 10 cm⁻¹, 2.1 km/s, 40 ps, 2.0%; branch 3 at q = (0, 1/9, 0), ×2, 13 cm⁻¹, 2.5 km/s, 26 ps, 1.9%; branch 1 at q = (0, 1/9, 1/5), ×4, 16 cm⁻¹, 1.9 km/s, 14 ps, 1.6%; branch 1 at q = (1/3, 1/9, −1/5), ×4, 13 cm⁻¹, 1.7 km/s, 17 ps, 1.5%. The modes nearest Γ also stand for the longer waves that the mesh misses, so their shares, and those of the lowest frequencies, depend on the mesh. The four-phonon rates are sampled at random, so the lifetime and share of a mode that is scattered mostly that way can be far off.", "It would be 19% higher without four-phonon scattering, 1% higher with one isotope of each element, and the same by relaxation times, which treat every collision as resisting the flow. Tunnelling between modes gives 22% of it, or 0.17 W/(m K), which is left out of the shares of the heat above. Our own correction for the longest sound waves, which phono3py's mesh samples poorly, gives 11% of the conductivity. In grains of 100 nm, whose walls scatter every phonon, it is 0.68 W/(m K), or 89% as much. That includes 0.17 W/(m K) of tunnelling, which was calculated again with the walls' scattering added to the modes' widths. Of the heat in those grains, tunnelling aside, half is carried below 37 cm⁻¹ and nine tenths below 172, and the lowest three branches carry 62%. Tunnelling isn't calculated again for the mean values without four-phonon scattering and with one isotope of each element, but is held at 0.17 W/(m K).", "By the fitted force constants, the lowest optical mode at Γ is 53 cm⁻¹, with 72% of its kinetic energy on Cl (27% on Cl3 and 24% on Cl4) and 26% on Co; and the lowest mode of the waves that double the cell, at the zone-boundary point q = (1, 0, 0), is 22 cm⁻¹, moving the atoms mostly along b, with 71% of its kinetic energy on Cl (19% on Cl3 and 18% on Cl4), 15% on Co and 14% on Al. Under 40 cm⁻¹ the fit can be off by tens of cm⁻¹, and can hide a weak instability. A mode can be low because its atoms are heavy, so these shares needn't show which atom is held most loosely.", "A separate calculation of its harmonic spectrum, by frozen waves, found no imaginary mode at its own wavevectors.", "The remaining notes are on the crystal's structure and ground state.", "The magnetic order is undecided, since the lowest states are too close to rank with confidence."]}, "run_times": {"this_property": ["Drawing of randomly displaced supercells: 2 s on 4 vCPUs (AMD EPYC).", "r²SCAN+U+rVV10 single point, 72 runs (spin-polarised): from 21 s (66 atoms, 2 k-points) to 6.2 min (110 atoms, 4 k-points) on 16 vCPUs, summing to 80 min.", "r²SCAN+U+rVV10 single point (66 atoms, 2 k-points, spin-polarised): 18 min on 16 vCPUs (AMD EPYC).", "r²SCAN+U+rVV10 single point (110 atoms, 2 k-points, spin-polarised): 21 min on 32 vCPUs (Intel Xeon).", "r²SCAN+U+rVV10 single point, with its SCF unconverged (110 atoms, 2 k-points, spin-polarised): 20 min on 16 vCPUs (AMD EPYC).", "PBEsol+U single point, 4 runs (22 atoms, spin-polarised): from 31 s (12 k-points, light settings) to 65 s (18 k-points) on 4 vCPUs, summing to 2.7 min.", "PBEsol+U search for the lowest filling of the orbitals, 2 runs (22 atoms, 9 k-points, spin-polarised, light settings): 36 to 79 s each on 4 vCPUs (Intel Xeon).", "PBEsol+U relaxation, 3 runs (22 atoms, spin-polarised): from 13 s (18 k-points, 2 steps) to 33 s (72 k-points, 2 steps) on 16 vCPUs (AMD EPYC), summing to 74 s.", "PBEsol+U single point with band energies, 2 runs (22 atoms, 72 k-points, spin-polarised): 28 s (bands at 10 k-points) and 49 s (bands at 46 k-points) on 16 vCPUs (AMD EPYC).", "PBEsol+U DFPT permittivity and Born charges with their ground state (22 atoms, 24 k-points, 48-point k-mesh for the field's response in a reduced basis, spin-polarised): 6.1 min on 16 vCPUs (AMD EPYC).", "phono3py and FourPhonon, phonon Boltzmann transport with three-phonon scattering and randomly sampled four-phonon processes, after a fit of force constants to given forces (22 atoms, 270 three-phonon q-points): 5.1 min on 16 vCPUs (AMD EPYC).", "Together these used 47 vCPU-hours."]}}